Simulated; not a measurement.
{"formula": "NaAgPuCl5", "space_group": "C2/c", "property": "refractive index and optical absorption", "method": {"name": "r²SCAN+rVV10 by independent particles, moved to HSE06's gap, without excitons, local fields, phonons or spin–orbit coupling", "program": "dft", "known_error": "We have no test on magnets, and in our tests on 54 other crystals with direct gaps over 1.2 eV, it missed the refractive index measured below the gap by 3% on average."}, "notes": ["Spin–orbit coupling, which is left out, splits a partly filled f shell, and may change the gap and this spectrum markedly.", "The onsets share the error of HSE06's gap. We have no test on such magnets, and in our tests on four magnetic dioxides of actinides HSE06 missed the measured gap by 0.3 eV on average.", "The remaining notes are on the crystal's structure and ground state.", "A partly filled 5f shell has several states in r²SCAN, and a calculation can end in one that is up to 0.1 eV per atom above the lowest, with another gap and another ranking of the magnetic orders.", "r²SCAN puts the filled 5f levels of plutonium too high and the empty ones too low, so the real gap may be much wider than r²SCAN's, as it was by 1.5 to 2 eV in our tests of three dioxides.", "With spin–orbit coupling a gap in r²SCAN+rVV10 is usually too narrow, so it needn't be nearer the real one than the gap without.", "r²SCAN+rVV10 can choose the wrong magnetic order, or give one to a crystal that really has none."], "caution": "Some of these results are doubtful; see the notes after them.", "values": {"refractive_index_at_long_wavelengths": 1.71, "electronic_permittivity": 2.94, "refractive_index_at_589_nm": 1.74, "refractive_index_at_589_nm_by_polarisation": {"at 25° from a": 1.71, "along b": 1.75, "at 39° from c": 1.76}, "birefringence_at_long_wavelengths": 0.042, "birefringence_at_589_nm": 0.047, "abbe_number": 39, "onset_of_direct_absorption_at_1_per_μm_eV": 3.57, "onset_above_band_gap_eV": 0.19, "onset_of_direct_absorption_at_10_per_μm_eV": 5.9, "direct_absorption_at_589_nm_per_μm": 0, "efficiency_of_an_ideal_solar_cell_0.5_μm_thick_by_direct_absorption_percent": 0.9}, "structure": {"cell": {"a": 7.469, "b": 12.789, "c": 9.55, "beta": 104.12}, "sites": [["Na", "4e", 0, 0.4435, 0.25], ["Ag", "4e", 0, 0.7117, 0.25], ["Pu", "4a", 0, 0, 0], ["Cl", "4e", 0, 0.1037, 0.25], ["Cl", "8f", 0.1605, 0.4069, 0.9648], ["Cl", "8f", 0.1938, 0.1629, 0.6382]], "relaxed_in": "r²SCAN+rVV10", "starting_structure": "a calculated one from the Alexandria database"}, "ground_state": {"method": "r²SCAN+rVV10", "program": "dft", "energy_above_hull_meV_per_atom": 94, "magnetic_order": "ferromagnetic", "kind_of_order_is_decided_in_this_method": false}, "notes_on_the_results": {"notes": ["Every transition is moved up by 2.38 eV, which makes the least direct gap 3.38 eV, as in HSE06. That is also its band gap.", "The transition across r²SCAN+rVV10's least direct gap, at Γ, is forbidden or nearly so: its Kane energy 2|p|²/m is under 0.01 eV. No transition at that point up to 3.0 eV higher has a mean Kane energy of 1 eV.", "Some polarisation reaches 1 per μm at 3.55 eV, and each has done so by 4.99 eV. But they don't all reach it at once until 5.15 eV.", "Up to 10 eV, the mean ε₂, smoothed by 0.1 eV, has peaks of 0.17 at 3.7 eV and 1.5 at 6.4 eV.", "The shift exceeds the gap that it corrects, so the strength of the absorption near the edge is uncertain. Where that absorption is strong, the index is uncertain too, even at long wavelengths. In a magnet one shift for all transitions is crude, and those within an ion's own shell, which colour many such crystals, are missing. With Pu, spin–orbit coupling could lower the edge by anything from almost nothing to about 1.2 eV, and no value from this spectrum is corrected for that. If p, d or f levels of Pu form a band edge, spin–orbit coupling mixes them, which can brighten a weak or forbidden transition, though not one that parity forbids, and can shrink the spread between polarisations. r²SCAN+rVV10 misplaces the f levels of Pu, so the transitions from or to them are unreliable.", "The remaining notes are on the crystal's structure and ground state.", "The ground state's moments on plutonium are the spins alone, without the orbital moments that spin–orbit coupling brings. The real moments on plutonium, and their order, may be quite different, or they may vanish.", "The magnetic order is undecided, since the lowest states are too close to rank with confidence."]}, "run_times": {"this_property": ["HSE06 single point with band energies, 2 runs (16 atoms, 18 k-points, bands at 5 k-points, spin-polarised): 19 to 24 min each on 16 vCPUs (Intel Xeon).", "PBEsol+U single point, 2 runs (16 atoms, 8 k-points, spin-polarised): 26 s to 4.7 min each on 4 vCPUs (Intel Xeon).", "PBEsol+U search for the lowest filling of the orbitals (16 atoms, 8 k-points, spin-polarised, light settings): 6.0 min on 4 vCPUs (Intel Xeon).", "r²SCAN+rVV10 single point with independent-particle optics, 2 runs (16 atoms, 96 k-points, spin-polarised): 3.7 min (1 k-point for the optics, 49 empty bands) and 11 min (103 empty bands, k·p interpolation between the k-points) on 16 vCPUs.", "Together these used 16 vCPU-hours."]}}